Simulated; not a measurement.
{"formula": "Pd6CuAu", "space_group": "P4/mmm", "property": "band gap", "method": {"name": "HSE06, without phonons or spin–orbit coupling", "program": "dft", "known_error": "In our tests HSE06 closed several narrow gaps, of up to 0.3 eV, and an optical one of 0.75 eV. A zero can also be false where the real crystal has a lower symmetry."}, "caution": "The crystal's structure or ground state is in some doubt; see the notes after the results.", "structure": {"cell": {"a": 3.897, "c": 7.819}, "sites": [["Pd", "1a", 0, 0, 0], ["Pd", "1b", 0, 0, 0.5], ["Pd", "4i", 0, 0.5, 0.2395], ["Cu", "1c", 0.5, 0.5, 0], ["Au", "1d", 0.5, 0.5, 0.5]], "relaxed_in": "r²SCAN", "starting_structure": "a calculated one from the Alexandria database"}, "values": {"band_gap_eV": 0.0}, "ground_state": {"method": "r²SCAN", "program": "dft", "energy_above_hull_meV_per_atom": 1, "band_gap_eV": 0.0, "band_gap_with_spin_orbit_eV": 0.0, "magnetic_order": "ferromagnetic", "kind_of_order_is_decided_in_this_method": false}, "notes_on_the_results": {"notes": ["Neither spin has a gap at the Fermi level in HSE06.", "The remaining notes are on the crystal's structure and ground state.", "The magnetic order is undecided, since the lowest states are too close to rank with confidence. DFT often gives a metal weak moments that the real one lacks, so this one's may not be real.", "Spin–orbit coupling takes the ground state's largest spin moment from 0.26 to 0.18 μB."]}, "run_times": {"this_property": ["HSE06 single point with band energies (8 atoms, 128 k-points, bands at 7 k-points, spin-polarised): 43 s on 16 vCPUs (AMD EPYC)."]}}